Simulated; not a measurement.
{"formula": "K3VO3S", "space_group": "P2_1/m", "property": "point defect", "of": {"defect": "F on O's site", "site": ["O", "2e", 0.6891, 0.25, 0.5157]}, "method": {"name": "r²SCAN supercell at one k-point, searched from several starting structures in PBEsol, relaxed in VASP, given its energies by single points in our DFT code, corrected for its size, and set against HSE06's band edges", "program": "VASP 6.6.1 for the supercells' structures, with our DFT code for their energies, our DFT code for the band edges and the permittivity, our DFT code for the search for higher spins, and pydefect 0.10.1 for the correction", "known_error": "Twenty donors' levels were 0.15 eV from measured ones on average, but the seven deeper than 0.1 eV were 0.4 off and the worst 1.4; formation energies were 0.5 eV off for Schottky and Frenkel pairs, nearly all in halides, and a like calculation of neutral oxygen vacancies was 0.8 eV off. All those tests but the oxygen vacancies' had VASP's energies for the supercells, and not our DFT code's. For those energies the cells weren't relaxed again in our DFT code, which would usually change the energies only slightly. A capture's relaxation and emission peak are more sensitive to that."}, "notes": ["Charges from +1 to −1 were calculated, in a supercell of 64 atoms whose images lie 11.3 Å apart. There, at one mean-value k-point, away from Γ, VASP relaxed eleven defect structures with PBEsol, and then, with r²SCAN, the best at each charge that the defect held. A relaxation stops, often at its first step in the second functional, once it is predicted to gain under 4 meV more in the first or 8 meV in the second, and that gain is counted. One that runs out of steps may have up to 50 meV left. The size correction (after Kumagai and Oba) uses a static permittivity of 5.9 to 7.6 by axis. Of two sites it is on the one that is lowest at a charge of +1, by 0.03 eV in PBEsol. Its other charges were started only there, and on another site its levels may differ.", "Only the nearest neighbours are listed, so longer bonds may be left out. In such a compound of V, HSE06's gap may be too wide as well as too narrow, and the levels' depths err with it. The edges' error also passes into the formation energies of charged states, and of those with a shallow or localised carrier.", "The remaining notes are on the crystal's structure and ground state.", "In a chromate or an alkali metal's vanadate, the gap in r²SCAN can be too wide, as four were by 15 to 23% in our tests."], "values": {"host_band_gap_eV": 4.34, "stable_charges": null, "transition_levels": [{"charges": "+1/0", "above_valence_band_eV": 2.3, "below_conduction_band_eV": 2.04}], "formation_energy_with_fermi_level_at_valence_band_top_eV": {"+1": -1.54, "0": 0.76}, "formation_energy_with_fermi_level_in_mid_gap_eV": 0.63, "growth_for_these_energies": {"favours_the_defect": "most", "chemical_potentials_from_elements_at_0_K_eV": {"F": -4.84, "O": -3.85}, "in_equilibrium_with": ["solid K₃VO₂S₂ from the Materials Project", "solid KF from the Materials Project", "solid KV₁₀O₁₅ (structure by analogy)", "solid K₃VS₃ from our own calculations"]}, "unpaired_electrons": {"+1": 0, "0": 1}, "capture_of_a_carrier": {"charge_before": 0, "captures": "hole", "zero_phonon_line_eV": 2.3, "relaxation_energy_eV": 0.96, "mean_phonon_energy_meV": 56, "huang_rhys_factor": 17.3, "classical_barrier_to_nonradiative_capture_eV": 0.47, "emission_peak_if_radiative_eV": 1.34, "emission_width_at_300_K_eV": 0.61}}, "structure": {"cell": {"a": 6.595, "b": 5.872, "c": 8.77, "beta": 103.12}, "sites": [["K", "2e", 0.1865, 0.25, 0.0313], ["K", "2e", 0.2551, 0.25, 0.4996], ["K", "2e", 0.7194, 0.25, 0.223], ["V", "2e", 0.8019, 0.25, 0.709], ["O", "2e", 0.6891, 0.25, 0.5157], ["O", "4f", 0.0485, 0.5161, 0.2425], ["S", "2e", 0.5556, 0.25, 0.8475]], "relaxed_in": "r²SCAN", "starting_structure": "a calculated one from the Materials Project"}, "ground_state": {"method": "r²SCAN", "program": "our DFT code", "energy_above_hull_meV_per_atom": 0, "magnetic_order": "none"}, "notes_on_the_results": {"notes": ["Aligned by the mean electrostatic potential, HSE06's valence-band top lies 0.43 eV below r²SCAN's, and its conduction-band bottom 0.52 eV above r²SCAN's, whose gap is 3.39 eV with the supercell's settings. Unless it is said below, a deep level stays put while those edges move, so its depth changes by that edge's shift.", "The formation energies and levels are from single points in our DFT code with r²SCAN, at the same k-point, on the structures that VASP relaxed: the perfect cell's and the defect's at charges of +1, 0 and −1. The elements' energies are our DFT code's too, as the chemical potentials are. The structures, the spins, the orbitals that decide which states count and the relaxation that follows a capture are VASP's. So are r²SCAN's own gap and band edges above, and the energy by which the perfect crystal traps a carrier, which therefore compares only roughly with the energies here.", "It isn't known whether the defect can turn negative.", "At a charge of +1, it has 1 V at 1.82 Å and 1 K at 2.66 Å, where O had 1 V at 1.69 Å and 1 K at 2.62 Å. At a charge of 0, with one unpaired electron and 86% of the atoms' spin on one V, it has 1 V at 1.92 Å and 2 K at 2.61 to 2.77 Å, where O had 1 V at 1.69 Å and 2 K at 2.62 to 2.83 Å, and lies 0.3 Å off the site.", "Where a closed shell's last filled and first empty orbitals lay close in energy and were at least partly localised, our DFT code relaxed it in r²SCAN both without spin and as a triplet. For the charge of −1, where they lay 0.05 eV apart, the triplet puts an electron into the conduction band, and so isn't counted as a state of the defect; its total energy is 0.50 eV lower than the closed shell's. With the true, wider gap the defect might hold such a triplet, so the spin at −1 is unsure in r²SCAN. No state with opposed spins and no net moment was sought.", "For the charge of −1 the higher spin is passed over only for how its spread carriers are counted. With the true, wider gap the defect might hold them otherwise than in r²SCAN, and that spin might then be the lower. So the energy at a charge of −1 turns on that, and isn't settled. That leaves the list of stable charges unsettled.", "At a charge of 0 the defect can capture a hole from the valence-band top, which frees 2.30 eV. The atoms then move, by 2.9 amu^½ Å in mass-weighted distance, and give 0.96 eV to phonons, so the emission peaks at 1.34 eV. Of that relaxation, 0.34 eV is the correction for the cell's size, mostly for the ions' polarisation beyond it. The motion and its forces are only those within the cell. By the forces that set off that motion, the phonons' mean energy is 56 meV, and so the Huang–Rhys factor is 17. That makes the band 0.55 eV wide at half its height in the cold, and 0.61 eV at 300 K. The two states' parabolas cross 0.47 eV up, which is the classical barrier to capture without light. Any error in HSE06's gap passes into these energies. Stiff modes rule the phonons' mean energy, so the Huang–Rhys factor is a lower bound. The hole is taken from its band's edge, though by this method it first traps itself in this crystal, by 0.51 eV, which would lower the zero-phonon line by as much. In our tests in GaN, this method's emission peaks were 0.15 to 0.9 eV too low.", "These numbers aren't settled, and are only for information. The charges that came out stable are +1 and 0. With the Fermi level at the valence-band top, the formation energy came out at 5.29 eV at a charge of −1.", "F₂ and O₂ are taken as no richer than at 1000 K and 1 bar, and all else is at 0 K. With the Fermi level less than 1.54 eV above the valence-band top its energy is below zero, so it would form until it had pushed the Fermi level back."]}, "run_times": {"this_property": ["Our DFT code, r²SCAN single point (16 atoms, 36 k-points): 10 s on 4 vCPUs (Intel Xeon).", "Our DFT code, HSE06 single point with band energies (16 atoms, 18 k-points, bands at 3 k-points): 74 s on 16 vCPUs (AMD EPYC).", "Our DFT code, r²SCAN single point with band energies (16 atoms, 75 k-points, bands at 4 k-points): 15 s on 4 vCPUs (Intel Xeon).", "Our DFT code, r²SCAN DFPT Γ-point phonons, permittivity and Born charges with their ground state (16 atoms, 36 k-points, further k-points of its own for the field's response): 24 s on 16 vCPUs (AMD EPYC).", "pydefect, finite-size charge corrections, 13 runs: 2 to 4 s each on 4 vCPUs, summing to 28 s.", "Our DFT code, r²SCAN relaxation of a supercell's atoms, to compare its spins, 2 runs (64 atoms, 1 k-point, 4 steps): 5.7 min and 9.1 min (spin-polarised) on 4 vCPUs (Intel Xeon).", "Our DFT code, r²SCAN single point, 4 runs (64 atoms, 1 k-point): from 18 s (charged cell) to 2.3 min (spin-polarised) on 4 vCPUs (Intel Xeon), summing to 3.2 min.", "Its runs, timed or not, include those on the perfect crystal, and any on an element, but not those behind its hull of competing phases."]}}